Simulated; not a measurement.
{"formula": "Ti2Pd3Cu3", "space_group": "R32", "property": "relaxed structure and formation energy", "method": {"name": "r²SCAN", "program": "dft", "known_error": "On alloys and other crystals with few anions or none in our tests, it missed measured formation enthalpies by 0.05 eV per atom and volumes by 1.5% on average. Its competing phases and elements may have used any of our builds. Put on one zero, their energies agreed within 0.13 meV per atom in nine of ten, but about one magnetic run in fifty ended in another state."}, "notes": ["A learned potential took the relaxation's first steps, and DFT finished it. No distortion of lower symmetry was looked for, except any that an order of spins or orbitals brings, so the crystal may be unstable against one.", "The hull is built from a list of measured and predicted phases of these elements, in the same method. Most of those were relaxed by a learned potential and then loosely by DFT, which in a few left the potential's cell as it was.", "In our tests the cohesive energies of 22 transition metals missed by 0.4 eV per atom on average, and a compound carries its elements' errors in proportion.", "The states at the Fermi level are averaged over about 0.1 eV.", "The formation energy is relative to ω-Ti (lower in r²SCAN than its usual form), fcc Pd (ferromagnetic in r²SCAN, unlike the real metal; the moments lower that metal by about 10 meV per Pd atom) and fcc Cu.", "Our list of phases has no other structure of this formula, so none was compared."], "values": {"formation_energy_eV_per_atom": -0.39, "energy_above_hull_meV_per_atom": 47, "cohesive_energy_eV_per_atom": 4.56, "band_gap_eV": 0.0, "states_at_fermi_level_per_eV_per_atom": 0.49, "unenhanced_sommerfeld_coefficient_mJ_per_K2_per_mol_of_atoms": 1.16, "density_g_per_cm3": 9.01, "volume_Å3_per_atom": 13.95, "magnetic_order": "none", "dimensions_of_bonding": 3, "is_polar": false, "nearest_neighbours_Å": {"Pd–Cu": 2.42, "Ti–Cu": 2.65}, "neighbours": {"Ti": "6 Cu (3 at 2.65 and 3 at 2.71 Å) and 6 Pd (3 at 2.66 and 3 at 2.75 Å) [icosahedron]", "Pd": "6 Cu (2 at 2.42, 2 at 2.88 and 2 at 2.94 Å), 4 Ti (2 at 2.66 and 2 at 2.75 Å) and 4 Pd (2 at 2.86 and 2 at 3.09 Å)", "Cu": "6 Pd (2 at 2.42, 2 at 2.88 and 2 at 2.94 Å), 4 Ti (2 at 2.65 and 2 at 2.71 Å) and 2 Cu at 2.83 Å"}, "shortest_distances_of_other_pairs_Å": {"Ti–Ti": 3.98}, "lowest_mixture_of_other_formulas": [{"formula": "TiPd2Cu", "space_group": "I4/mmm", "share_of_atoms": 0.5, "formation_energy_eV_per_atom": -0.532, "structure_is_from": "Alexandria"}, {"formula": "TiPdCu", "space_group": "Pnma", "share_of_atoms": 0.375, "formation_energy_eV_per_atom": -0.456, "structure_is_by_analogy": true}, {"formula": "Cu", "share_of_atoms": 0.125}], "energy_above_that_mixture_meV_per_atom": 47}, "structure": {"cell": {"a": 6.885, "c": 8.159}, "sites": [["Ti", "6c", 0, 0, 0.2558], ["Pd", "9d", 0.7405, 0, 0], ["Cu", "9e", 0.2673, 0, 0.5]], "relaxed_in": "r²SCAN", "before_relaxation": {"source": "a calculated one from the Alexandria database", "space_group": "R32", "cell": {"a": 6.878, "c": 8.432}, "sites": [["Ti", "6c", 0, 0, 0.2499], ["Pd", "9d", 0.7436, 0, 0], ["Cu", "9e", 0.2514, 0, 0.5]]}}, "notes_on_the_results": {"notes": ["No lower state came from starting with parallel or opposed spins."]}, "run_times": {"relaxation_and_ground_state": ["The learned potential PET-MAD, first guess at the structure, which DFT may not use (8 atoms): 13 s on 4 vCPUs (AMD EPYC).", "r²SCAN single point, 11 runs: from 9 s (8 atoms, 275 k-points, light settings) to 45 s (16 atoms, 175 k-points, spin-polarised, light settings) on 4 vCPUs (AMD EPYC), summing to 3.8 min.", "r²SCAN single point, 2 runs (16 atoms, 216 k-points, spin-polarised, light settings): 31 to 35 s each on 16 vCPUs (AMD EPYC).", "r²SCAN relaxation (8 atoms, 500 k-points, 12 steps): 16 s on 16 vCPUs (AMD EPYC).", "r²SCAN single point with band energies (8 atoms, 500 k-points, bands at 213 k-points): 10 s on 16 vCPUs (AMD EPYC).", "Together these used 41 vCPU-minutes."]}}